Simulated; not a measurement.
{"formula": "Nb5Ir4Pt", "space_group": "P4/mmm", "property": "Bader charges", "method": {"name": "r²SCAN, with Bader's analysis of the density", "program": "our DFT code", "known_error": "In our tests on over 100 crystals, our DFT code's and VASP's mean charges of an element differed by 0.01 e in the median, and by about 0.3 e at most, in perchlorates, where our DFT code's match a calculation with all the electrons."}, "notes": ["A Bader charge is not an oxidation state: in a salt it's usually smaller, and in an alloy it also counts how the atoms share the space.", "Our own script averages the atoms' charges, and gives any maximum of the density on a bond between two like atoms of a non-metal or metalloid to those atoms.", "Electrons between the atoms, as in an electride, count as an atom's unless the density has a maximum there.", "The values leave out spin–orbit coupling."], "structure": {"cell": {"a": 2.85, "c": 19.598}, "sites": [["Nb", "1a", 0, 0, 0], ["Nb", "2g", 0, 0, 0.1982], ["Nb", "2g", 0, 0, 0.3954], ["Ir", "2h", 0.5, 0.5, 0.0986], ["Ir", "2h", 0.5, 0.5, 0.2978], ["Pt", "1d", 0.5, 0.5, 0.5]], "relaxed_in": "r²SCAN", "starting_structure": "a calculated one from the Alexandria database"}, "values": {"mean_charges_e": {"Nb": 1.2, "Ir": -1.22, "Pt": -1.13}, "mean_basin_volumes_Å3": {"Nb": 12.8, "Ir": 18.9, "Pt": 19.6}}, "ground_state": {"method": "r²SCAN", "program": "our DFT code", "energy_above_hull_meV_per_atom": 0, "magnetic_order": "none"}, "run_times": {"this_property": ["Our DFT code, r²SCAN single point with Bader charges (10 atoms, 576 k-points): 36 s on 4 vCPUs (AMD EPYC)."]}}